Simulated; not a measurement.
{"formula": "Tl2Ag3(PO4)3", "space_group": "C2/c", "property": "Bader charges", "method": {"name": "r²SCAN, with Bader's analysis of the density", "program": "our DFT code", "known_error": "In our tests on over 100 crystals, our DFT code's and VASP's mean charges of an element differed by 0.01 e in the median, and by about 0.3 e at most, in perchlorates, where our DFT code's match a calculation with all the electrons."}, "notes": ["Sites are numbered by element in the order of the structure's list, and are given only where an element's atoms differ by 0.05 e or more.", "A Bader charge is not an oxidation state: in a salt it's usually smaller, and in an alloy it also counts how the atoms share the space.", "Our own script averages the atoms' charges, and gives any maximum of the density on a bond between two like atoms of a non-metal or metalloid to those atoms.", "The values leave out spin–orbit coupling.", "The remaining notes are on the crystal's structure and ground state.", "r²SCAN puts Cu's and Ag's filled d levels too high, so such a compound's gap is typically 0.8 to 1.5 eV too narrow, and can close."], "structure": {"cell": {"a": 12.88, "b": 13.044, "c": 6.727, "beta": 114.53}, "sites": [["Tl", "8f", 0.2291, 0.3463, 0.1616], ["Ag", "4a", 0, 0, 0], ["Ag", "4e", 0, 0.2097, 0.25], ["Ag", "4e", 0, 0.5089, 0.25], ["P", "4e", 0, 0.7746, 0.25], ["P", "8f", 0.2327, 0.398, 0.6327], ["O", "8f", 0.0504, 0.2934, 0.9551], ["O", "8f", 0.0864, 0.1508, 0.719], ["O", "8f", 0.1492, 0.071, 0.3432], ["O", "8f", 0.1673, 0.3361, 0.4201], ["O", "8f", 0.1586, 0.4948, 0.624], ["O", "8f", 0.2637, 0.17, 0.1749]], "relaxed_in": "r²SCAN", "starting_structure": "a measured one from the Crystallography Open Database"}, "values": {"mean_charges_e": {"Tl": 1.81, "Ag": 0.75, "P": 3.85, "O": -1.45}, "charges_of_unlike_sites_e": {"O1": -1.46, "O2": -1.42, "O3": -1.52, "O4": -1.43, "O5": -1.43, "O6": -1.45}, "mean_basin_volumes_Å3": {"Tl": 15.0, "Ag": 18.5, "P": 2.8, "O": 13.6}}, "ground_state": {"method": "r²SCAN", "program": "our DFT code", "energy_above_hull_meV_per_atom": 1, "magnetic_order": "none"}, "run_times": {"this_property": ["Our DFT code, r²SCAN single point with Bader charges (40 atoms, 90 k-points): 33 s on 16 vCPUs (AMD EPYC)."]}}